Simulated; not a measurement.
{"title": "On fluorinated monoclinic ZrO₂(-111), with 18.0 F per nm², SiCl₃(CH₃) hands one Cl to one Zr atom, and leaves with one of the surface's halogen atoms", "sort": "barrier of a ligand exchange", "process": "A model of a step in thermal atomic layer etching. Materials and reagents are varied systematically, so this pair needn't be a known or workable etch.", "equation": "F* + SiCl₃(CH₃) → Cl* + SiFCl₂(CH₃)", "notation": "A star marks what is bound to the surface. Each gas is the one written molecule, though some would condense or form dimers, as those of Al and Ga do strongly.", "surface": "fluorinated monoclinic ZrO₂(-111), with 18.0 F per nm². The reacting atom is one of the top Zr atoms, chosen for its bonds to F. It starts with 5 F and 3 O as neighbours, of which 1 F is terminal. Only paths that hand the ligand to that atom were searched.", "series": [{"series": "On fluorides and fluorinated surfaces, SiCl₃(CH₃) hands one Cl to a metal atom, and leaves with one of the surface's halogen atoms", "what_changes": "the surface", "here": "fluorinated monoclinic ZrO₂(-111), with 18.0 F per nm²"}, {"series": "On fluorinated monoclinic ZrO₂(-111), with 18.0 F per nm², a reagent hands one Cl to one Zr atom, and leaves with one of the surface's halogen atoms", "what_changes": "the reagent", "here": "SiCl₃(CH₃)"}, {"series": "On fluorinated monoclinic ZrO₂(-111), with 18.0 F per nm², a compound of Si hands one Cl to one Zr atom, and leaves with one of the surface's halogen atoms", "what_changes": "the ligands that stay", "here": "SiCl₃(CH₃)"}], "method": {"slab": "The slab was cut from the bulk crystal, with 3 trilayers, of which the lowest is held. Some of the top layer's O were each exchanged for two F, at places that were sought with the learned potential PET-MAD and ranked in r²SCAN+rVV10. That layer is an oxyfluoride, with about a quarter of the F below the surface. Its back has the same ending, which is held too. For this record DFT relaxed all but the 48 held atoms of the slab's 132 (Zr₃₆O₄₈F₄₈), in a periodic cell of 11.97 by 12.18 Å at 114° (1.33 nm²) that is 27.5 Å high.", "dft": "Plane-wave PAW DFT, with a cutoff of 570 eV (around which the plane waves fade out), the Γ point alone, Gaussian smearing of 0.02 eV and a dipole correction. Each gas is one molecule in a box, at the same cutoff. Structures were converged on r²SCAN+rVV10's own forces, to 0.03 eV/Å unless a doubt says otherwise, by our optimiser, in which a learned potential only chooses the next point. Each energy is then a single point with a search for lower electronic states, magnetic ones included. The values in HSE06-D3(BJ), rev-vdW-DF2, RPBE and ωB97M-V are such single points on r²SCAN+rVV10's structures, and not those methods' own minima or saddles. RPBE has no dispersion term, so can put a state that dispersion binds, as it does a large adsorbed molecule, far too high.", "search": "Paths were searched with the potential PET-MAD (PET-MAD-S 1.6, learned from r²SCAN without spin), with D3(BJ) added. From 45 choices of reacting atoms it relaxed 277 poses with the bonds half made, tried to climb from 44 of them to saddles, and drove the bonds from 20 other starts, and found 34 paths, repeats included. The choices were of these sorts: Si goes to a terminal F of the same Zr atom; Si goes to a terminal F that isn't bonded to that Zr atom; Si goes to a bridging F of the same Zr atom; Si goes to a bridging F that isn't bonded to that Zr atom. 3 of the lowest paths were then tried in DFT. The record gives one that runs downhill from the gas if there is one, and otherwise the lowest, preferring those without side reactions. Each saddle has a negative curvature in DFT, and was followed down on both sides. A lower path, or another reaction altogether, may exist. Any barrier between the gas and the path's start wasn't searched for in DFT. Where a path's products lie above its saddle, it was ranked mostly by their energy in the potential. The potential also searched for deeper bound states, from about 30 starts in which the ligand had already passed. In r²SCAN+rVV10, none had a rise to the products over 0.1 eV above the path's largest.", "zero_point_terms": "They are harmonic, from the vibrations of 11 atoms at and around the reacting bonds, with all the others held.", "warnings": "The optimiser's points go through the program's interface for dynamics, which can warn of a trajectory's energy whenever the search jumps to an unrelated structure. A real change of electronic state at a given structure shows against its single point, and is then listed as a doubt."}, "known_errors": ["This sort missed our check against the temperatures at which chlorosilanes begin to exchange Cl for F on fluoride powders, which tests only an order. Over 14 cases, the path's highest point over the free reagent in r²SCAN+rVV10 put 16 of 22 like pairs (73%) in the measured order, where the mark was 75% and chance gives 50%. No other reagent or sort of surface was tested. Si(CH₃)₄, which doesn't react, lay above SiCl₄ on 5 of the 5 fluorides that have both values, where the mark was 5 of 6. No single step's measured barrier was found.", "A search with twice the effort and another seed led DFT to a highest saddle or a product over 0.1 eV lower in 8 of 28 repeated cases (by up to 1.19 eV), and to another sort of outcome in 3. On bare oxides alone, it found a lower one in 4 of 7. A finer k-mesh changed 14 cases' energies by 0.003 eV on average (0.4% of their mean size), and by at most 0.01.", "Molecules and crystals passed our check of the changes between like cases, against measured or tabulated enthalpies, which include the vibrations that these energies lack. r²SCAN+rVV10's mean errors, with their shares of the enthalpies' mean size, were 0.17 eV (5%) for 19 sublimations of halides, 0.10 eV (9%) for 13 gaseous dimers and adducts, 0.31 eV (33%) for 9 gas reactions that each exchange two to four F for Cl (half of it from InF₃ alone) and 0.33 eV (35%) for 4 reactions that form gaseous acetylacetonates. In the first two groups its values mostly lie above the enthalpies. On r²SCAN+rVV10's structures the four shares were 4, 8, 50 and 52% in HSE06-D3(BJ); 11, 10, 39 and 46% in rev-vdW-DF2; 43, 42, 41 and 53% in RPBE; 4, 5, 35 and 24% in ωB97M-V.", "Energies are electronic ones, extrapolated to no smearing, with no zero-point, thermal or entropy terms and no spin–orbit coupling. They hold for this slab and coverage, and the slab's size wasn't varied for this case."], "doubts": ["Some of these results are doubtful; see the notes after them."], "reacting_bonds": {"site_and_mechanism": "Si goes to a terminal F that isn't bonded to that Zr atom", "bonds_to_form": ["Cl136–Zr112", "Si133–F129"], "bonds_to_break": ["Si133–Cl136"], "bonds_free_to_break_or_stay": ["F129–Zr108"]}, "outcome": "One saddle was found on the path.", "values": [{"quantity": "barrier", "definition": "The energy of the saddle less that of the adsorbed complex. The path itself starts 0.35 eV above the latter, and no barrier between those two was calculated.", "eV": {"r²SCAN+rVV10": 0.83, "HSE06-D3(BJ)": 0.9, "rev-vdW-DF2": 0.95, "RPBE": 1.9, "ωB97M-V": 0.76}, "agreement": "The slab's 4 methods with dispersion span 0.19 eV, or 23% of r²SCAN+rVV10's value.", "zero_point_term_to_add_eV": {"r²SCAN+rVV10": 0.0}}, {"quantity": "saddle's energy from the gas", "definition": "The energy of the saddle less that of the reactants apart. It's negative where the saddle lies below the gas's level.", "eV": {"r²SCAN+rVV10": 0.31, "HSE06-D3(BJ)": 0.26, "rev-vdW-DF2": 0.55, "RPBE": 2.23, "ωB97M-V": 0.19}, "agreement": "The slab's 4 methods with dispersion agree on the sign, and span 0.36 eV, or 116% of r²SCAN+rVV10's value. RPBE, without dispersion, has the same sign as r²SCAN+rVV10.", "zero_point_term_to_add_eV": {"r²SCAN+rVV10": 0.01}}, {"quantity": "reverse barrier", "definition": "The energy of the saddle less that of the path's end.", "eV": {"r²SCAN+rVV10": 0.58, "HSE06-D3(BJ)": 0.63, "rev-vdW-DF2": 0.54, "RPBE": 0.73, "ωB97M-V": 0.56}, "agreement": "The slab's 4 methods with dispersion span 0.09 eV, or 16% of r²SCAN+rVV10's value.", "zero_point_term_to_add_eV": {"r²SCAN+rVV10": -0.02}}, {"quantity": "largest rise", "definition": "Each method's own largest rise from one state to a later one, between the reactants and the products, among the states that it calculated. In r²SCAN+rVV10 it's from the adsorbed complex to the saddle.", "eV": {"r²SCAN+rVV10": 0.83, "HSE06-D3(BJ)": 0.9, "rev-vdW-DF2": 0.95, "RPBE": 2.23, "ωB97M-V": 0.76}, "agreement": "The slab's 4 methods with dispersion span 0.19 eV, or 23% of r²SCAN+rVV10's value.", "zero_point_term_to_add_eV": {"r²SCAN+rVV10": 0.0}}, {"quantity": "adsorption energy", "definition": "The energy of the adsorbed complex less that of the reactants apart. It's negative where the gas binds, before it reacts. Only places near the reacting sites were searched.", "eV": {"r²SCAN+rVV10": -0.52, "HSE06-D3(BJ)": -0.64, "rev-vdW-DF2": -0.41, "RPBE": 0.33, "ωB97M-V": -0.57}, "agreement": "The slab's 4 methods with dispersion agree on the sign, and span 0.23 eV, or 44% of r²SCAN+rVV10's value. RPBE, without dispersion, has the opposite sign to r²SCAN+rVV10.", "zero_point_term_to_add_eV": {"r²SCAN+rVV10": 0.01}}, {"quantity": "reaction energy", "definition": "The energy of the products apart less that of the reactants apart. It's negative where the step releases energy. The surface after was relaxed from this path's end, and may not be in its lowest form.", "eV": {"r²SCAN+rVV10": -0.12, "HSE06-D3(BJ)": -0.14, "rev-vdW-DF2": -0.07, "RPBE": 0.1, "ωB97M-V": -0.1}, "agreement": "The slab's 4 methods with dispersion agree on the sign, and span 0.07 eV, or 58% of r²SCAN+rVV10's value. RPBE, without dispersion, has the opposite sign to r²SCAN+rVV10.", "zero_point_term_to_add_eV": {"r²SCAN+rVV10": 0.01}}, {"quantity": "reaction energy before anything leaves", "definition": "The energy of the path's end less that of the reactants apart.", "eV": {"r²SCAN+rVV10": -0.27, "HSE06-D3(BJ)": -0.37, "rev-vdW-DF2": 0.0, "RPBE": 1.49, "ωB97M-V": -0.37}, "agreement": "The slab's 4 methods with dispersion span 0.37 eV, or 137% of r²SCAN+rVV10's value. RPBE, without dispersion, has the opposite sign to r²SCAN+rVV10.", "zero_point_term_to_add_eV": {"r²SCAN+rVV10": 0.03}}, {"quantity": "desorption energy of what leaves", "definition": "The energy of the products apart less that of the path's end. It includes the surface's relaxation afterwards, and no barrier to it was searched for.", "eV": {"r²SCAN+rVV10": 0.15, "HSE06-D3(BJ)": 0.23, "rev-vdW-DF2": -0.07, "RPBE": -1.39, "ωB97M-V": 0.27}, "agreement": "The slab's 4 methods with dispersion disagree on the sign, and span 0.34 eV, at least twice the size of r²SCAN+rVV10's value. RPBE, without dispersion, has the opposite sign to r²SCAN+rVV10.", "zero_point_term_to_add_eV": {"r²SCAN+rVV10": -0.03}}], "rate_constants": {"about": "log₁₀ of rates in s⁻¹ over one saddle at one site, by harmonic transition-state theory. Each takes its method's energies, and r²SCAN+rVV10's quantum vibrations of the atoms that the zero-point terms cover, with those under 50 cm⁻¹ raised to that. The spread is that of the methods with dispersion. It isn't the whole error, since tunnelling, other paths, anharmonic motion and the other atoms' entropy are left out. None is given where a barrier is too low for the theory, or from a molecule that the method binds by under 3kT. They haven't been checked against measurements, and aren't rates of growth or etching.", "tables": [{"of": "From the gas over the saddle. It's for a free site and an ideal gas at 1 Torr, and holds while adsorbed molecules mostly desorb again. None is given where they would mostly fill the site.", "rates": [{"celsius": 150, "log10_per_second": {"r²SCAN+rVV10": -4.2, "HSE06-D3(BJ)": -3.6, "rev-vdW-DF2": -7.0, "RPBE": -27.1, "ωB97M-V": -2.8}, "spread_in_decades": 4.2}, {"celsius": 250, "log10_per_second": {"r²SCAN+rVV10": -3.4, "HSE06-D3(BJ)": -2.9, "rev-vdW-DF2": -5.6, "RPBE": -21.8, "ωB97M-V": -2.2}, "spread_in_decades": 3.4}, {"celsius": 350, "log10_per_second": {"r²SCAN+rVV10": -2.7, "HSE06-D3(BJ)": -2.3, "rev-vdW-DF2": -4.6, "RPBE": -18.3, "ωB97M-V": -1.8}, "spread_in_decades": 2.8}]}, {"of": "From the adsorbed complex over the saddle. The molecule can desorb instead, so this doesn't rank gases by how readily they react.", "rates": [{"celsius": 150, "log10_per_second": {"r²SCAN+rVV10": 1.6, "HSE06-D3(BJ)": 0.7, "rev-vdW-DF2": 0.1, "RPBE": null, "ωB97M-V": 2.5}, "spread_in_decades": 2.4}, {"celsius": 250, "log10_per_second": {"r²SCAN+rVV10": 3.5, "HSE06-D3(BJ)": 2.8, "rev-vdW-DF2": 2.3, "RPBE": null, "ωB97M-V": 4.2}, "spread_in_decades": 1.9}, {"celsius": 350, "log10_per_second": {"r²SCAN+rVV10": 4.7, "HSE06-D3(BJ)": 4.2, "rev-vdW-DF2": 3.7, "RPBE": null, "ωB97M-V": 5.3}, "spread_in_decades": 1.6}]}, {"of": "Backwards from the path's end over the saddle. The molecule can desorb instead, so this doesn't rank gases by how readily they react.", "rates": [{"celsius": 150, "log10_per_second": {"r²SCAN+rVV10": 5.6, "HSE06-D3(BJ)": 5.0, "rev-vdW-DF2": null, "RPBE": null, "ωB97M-V": 5.8}}, {"celsius": 250, "log10_per_second": {"r²SCAN+rVV10": null, "HSE06-D3(BJ)": 6.4, "rev-vdW-DF2": null, "RPBE": null, "ωB97M-V": 7.1}}, {"celsius": 350, "log10_per_second": {"r²SCAN+rVV10": null, "HSE06-D3(BJ)": 7.4, "rev-vdW-DF2": null, "RPBE": null, "ωB97M-V": 7.9}}]}]}, "states": {"about": "All of these are r²SCAN+rVV10's, unless a key names another method. An atom's number is its place in the cell, and a bonded neighbour is any atom within about 1.3 times the sum of the covalent radii, which at a saddle can be a mere contact. Energies count from the surface before the step, with any arriving gas far away. An imaginary wavenumber is from DFT's curvature along a direction that the optimiser's model gave, so its size is a lower limit. Stiff vibrations are the harmonic ones above 1300 cm⁻¹, of the atoms around the reacting bonds alone. A slab's gap and edges are those of the whole thin slab at its k-points, surface states and underside included, so they aren't the material's own. Where a molecule has no bound empty level, its LUMO is a state of its box. The dipole is the whole cell's, and is positive where its positive end is on top.", "in_order": [{"state": "the surface before the step", "is": "a minimum", "lengths_Å": {"F129–Zr108": 1.89}, "bonded_neighbours_Å": {"Zr108": "F129 1.89, F123 2.05, F102 2.20, F96 2.29, F126 2.37, O111 2.16, O93 2.22, O81 2.45, O90 2.56", "Zr112": "F131 1.89, F102 2.20, F118 2.23, F121 2.33, F117 2.41, O109 2.03, O88 2.17, O86 2.19", "F129": "Zr108 1.89"}, "bader_charges_e": {"Zr108": 2.78, "Zr112": 2.78, "F129": -0.66}, "gap_eV": {"r²SCAN+rVV10": 4.72, "HSE06-D3(BJ)": 5.87}, "band_edges_from_the_vacuum_eV": {"r²SCAN+rVV10": {"highest_filled": -9.63, "lowest_empty": -4.91}, "HSE06-D3(BJ)": {"highest_filled": -10.51, "lowest_empty": -4.64}}, "dipole_e_Å": 0.02}, {"state": "the arriving gas", "is": "a molecule of SiCH₃Cl₃", "lengths_Å": {"Si133–Cl136": 2.04}, "stiff_vibrations_per_cm": [1443, 1444, 3043, 3127, 3128], "bonded_neighbours_Å": {"Si133": "C137 1.84, Cl135 2.04, Cl134 2.04, Cl136 2.04", "Cl136": "Si133 2.04"}, "bader_charges_e": {"Si133": 2.99, "Cl136": -0.78}, "homo_lumo_gap_eV": {"r²SCAN+rVV10": 7.48, "HSE06-D3(BJ)": 8.03}}, {"state": "the adsorbed complex", "is": "a minimum off the path, the lowest that was found with the gas whole, which may lie at another site", "energy_eV": -0.52, "lengths_Å": {"Si133–Cl136": 2.07, "Cl136–Zr103": 3.61, "Cl136–F124": 3.04}, "stiff_vibrations_per_cm": [1438, 1442, 3042, 3120, 3146], "bonded_neighbours_Å": {"Zr103": "O109 1.96, O82 1.99, O91 2.26, F124 2.03, F115 2.07, F94 2.16, F100 2.37", "F124": "Zr103 2.03, Zr106 2.28", "Si133": "C137 1.83, Cl134 2.04, Cl135 2.04, Cl136 2.07", "Cl136": "Si133 2.07"}, "bader_charges_e": {"Zr103": 2.74, "F124": -0.72, "Si133": 2.98, "Cl136": -0.77, "sum over the atoms from the gas": 0.04}, "gap_eV": {"r²SCAN+rVV10": 3.6, "HSE06-D3(BJ)": 4.51}, "dipole_e_Å": 0.16}, {"state": "the path's start", "is": "a minimum", "energy_eV": -0.17, "lengths_Å": {"Cl136–Zr112": 2.88, "Si133–F129": 3.17, "Si133–Cl136": 2.11, "F129–Zr108": 1.9}, "other_bonds_since_the_reactants": "Zr103–F128 and Zr103–F131 formed, and Zr108–F126 parted"}, {"state": "the saddle", "is": "a saddle", "energy_eV": 0.31, "lengths_Å": {"Cl136–Zr112": 2.72, "Si133–F129": 1.92, "Si133–Cl136": 2.26, "F129–Zr108": 2.03}, "angles_deg": {"Si133–Cl136–Zr112": 121, "Cl136–Si133–F129": 81, "Zr108–F129–Si133": 172}, "imaginary_wavenumber_per_cm": 47, "stiff_vibrations_per_cm": [1437, 1441, 3045, 3125, 3154], "bonded_neighbours_Å": {"Zr108": "F129 2.03, F123 2.13, F96 2.19, F102 2.28, O111 2.12, O93 2.13, O81 2.20, O90 2.22", "Zr112": "O86 2.07, O109 2.13, O88 2.15, F131 2.11, F121 2.19, F102 2.24, F118 2.32, F117 2.67, Cl136 2.72", "F129": "Si133 1.92, Zr108 2.03", "Si133": "C137 1.84, F129 1.92, Cl134 2.08, Cl135 2.12, Cl136 2.26", "Cl136": "Si133 2.26, Zr112 2.72"}, "bader_charges_e": {"Zr108": 2.78, "Zr112": 2.76, "F129": -0.81, "Si133": 2.97, "Cl136": -0.68}, "gap_eV": {"r²SCAN+rVV10": 3.32, "HSE06-D3(BJ)": 4.28}, "dipole_e_Å": 0.2, "other_bonds_since_the_reactants": "Zr103–F128 and Zr103–F131 formed, and F100–Zr103 and Zr108–F126 parted"}, {"state": "the path's end", "is": "a minimum", "energy_eV": -0.27, "lengths_Å": {"Cl136–Zr112": 2.43, "Si133–F129": 1.66, "Si133–Cl136": 3.59, "F129–Zr108": 2.28}, "stiff_vibrations_per_cm": [1432, 1435, 3035, 3124, 3136], "bonded_neighbours_Å": {"Zr108": "F123 2.08, F96 2.19, F102 2.20, F129 2.28, O93 2.12, O111 2.12, O81 2.16, O90 2.19", "Zr112": "F131 2.12, F121 2.21, F118 2.29, F102 2.33, F117 2.71, O109 2.15, O86 2.16, O88 2.21, Cl136 2.43", "F129": "Si133 1.66, Zr108 2.28", "Si133": "F129 1.66, C137 1.82, Cl134 2.01, Cl135 2.03", "Cl136": "Zr112 2.43"}, "bader_charges_e": {"Zr108": 2.77, "Zr112": 2.72, "F129": -0.87, "Si133": 3.07, "Cl136": -0.61}, "gap_eV": {"r²SCAN+rVV10": 3.17, "HSE06-D3(BJ)": 4.16}, "dipole_e_Å": 0.54, "other_bonds_since_the_reactants": "Zr103–F128 and Zr103–F131 formed, and Zr108–F126 parted"}, {"state": "the surface after the step", "is": "a minimum", "lengths_Å": {"Cl136–Zr112": 2.36}, "bonded_neighbours_Å": {"Zr108": "F118 1.90, F123 2.06, F102 2.20, F96 2.29, F126 2.38, O111 2.16, O93 2.23, O81 2.44, O90 2.55", "Zr112": "O109 2.02, O88 2.17, O86 2.20, F102 2.20, F131 2.23, F121 2.38, F117 2.39, Cl136 2.36", "Cl136": "Zr112 2.36"}, "bader_charges_e": {"Zr108": 2.78, "Zr112": 2.69, "Cl136": -0.55}, "gap_eV": {"r²SCAN+rVV10": 3.66, "HSE06-D3(BJ)": 4.61}, "band_edges_from_the_vacuum_eV": {"r²SCAN+rVV10": {"highest_filled": -8.61, "lowest_empty": -4.95}, "HSE06-D3(BJ)": {"highest_filled": -9.29, "lowest_empty": -4.67}}, "dipole_e_Å": -0.01, "other_bonds_since_the_reactants": "Zr99–F131 and Zr108–F118 formed, and Zr99–F118 and Zr112–F118 parted"}, {"state": "the leaving gas", "is": "a molecule of SiCH₃Cl₂F", "lengths_Å": {"Si133–F129": 1.58}, "stiff_vibrations_per_cm": [1443, 1446, 3039, 3123, 3130], "bonded_neighbours_Å": {"F129": "Si133 1.58", "Si133": "F129 1.58, C137 1.83, Cl135 2.03, Cl134 2.03"}, "bader_charges_e": {"F129": -0.87, "Si133": 3.1}, "homo_lumo_gap_eV": {"r²SCAN+rVV10": 7.93, "HSE06-D3(BJ)": 8.3}}]}, "structures": {"about": "Positions in Å of the reacting groups and the atoms that hold them, with the vacuum along +z. The minima and saddles are r²SCAN+rVV10's. The slab is periodic in its plane, so two bonded atoms may be printed a cell apart.", "the path's start": "Zr108 2.02 5.65 14.66; Zr112 -1.43 3.22 14.97; F129 1.69 4.91 16.38; Si133 0.35 4.01 19.11; Cl134 -0.56 3.40 20.82; Cl135 1.69 2.59 18.58; Cl136 -1.25 4.05 17.73; C137 1.03 5.70 19.29; H138 1.78 5.70 20.08; H139 1.48 6.04 18.36; H140 0.22 6.38 19.56", "the saddle": "Zr108 2.03 5.69 14.56; Zr112 -1.40 3.25 15.00; F129 1.51 5.02 16.41; Si133 1.30 4.36 18.21; Cl134 0.88 3.13 19.83; Cl135 3.12 3.38 17.73; Cl136 -0.84 4.14 17.51; C137 1.50 6.04 18.92; H138 2.18 5.97 19.77; H139 1.90 6.75 18.20; H140 0.54 6.40 19.28", "the path's end": "Zr108 2.05 5.67 14.53; Zr112 -1.43 3.22 15.12; F129 1.89 4.69 16.59; Si133 2.28 4.56 18.20; Cl134 1.73 2.71 18.77; Cl135 4.31 4.60 18.17; Cl136 -1.19 4.01 17.41; C137 1.52 5.98 19.04; H138 1.72 5.94 20.12; H139 1.94 6.90 18.63; H140 0.44 5.97 18.88"}, "notes_on_the_results": {"doubts": ["At the path's start F131 has already moved 2.6 Å, and bonded to a new metal atom. That move's saddle wasn't sought, and may be the higher one."]}, "run_times": ["search for a molecule's low forms with the learned potential OrbMol-v2, 2 runs (8 atoms): 15 to 17 s each on 8 vCPUs (AMD EPYC, Intel Xeon).", "search for the step's paths with the learned potential PET-MAD and D3(BJ) (140 atoms): 9,185 s on 16 vCPUs (AMD EPYC).", "r²SCAN+rVV10 relaxation, with the learned potential PET-MAD choosing the steps, 11 runs (132 to 140 atoms): 41 to 490 s each on 16 vCPUs (AMD EPYC, Intel Xeon).", "r²SCAN+rVV10 single point, with a search for lower electronic states, 14 runs (132 to 140 atoms): 85 to 341 s each on 16 vCPUs (AMD EPYC, AMD EPYC 9755, Intel Xeon).", "r²SCAN+rVV10 relaxation of a molecule in the DFT code, with the learned potential PET-MAD choosing the steps, 3 runs (8 atoms): 45 to 119 s each on 8 vCPUs (AMD EPYC, Intel Xeon).", "r²SCAN+rVV10 single point of a molecule in the DFT code, with a search for lower electronic states, 5 runs (8 atoms): 56 to 96 s each on 8 vCPUs (AMD EPYC, Intel Xeon).", "r²SCAN+rVV10 search for saddles and their ends in the DFT code, with the learned potential PET-MAD choosing the steps (140 atoms): 1,772 s on 16 vCPUs (AMD EPYC).", "rev-vdW-DF2 single point of a molecule in the DFT code, with a search for lower electronic states, 4 runs (8 atoms): 39 to 59 s each on 8 vCPUs (AMD EPYC, Intel Xeon).", "RPBE single point of a molecule in the DFT code, with a search for lower electronic states, 4 runs (8 atoms): 21 to 33 s each on 8 vCPUs (AMD EPYC, Intel Xeon).", "HSE06-D3(BJ) single point of a molecule in the DFT code, with a search for lower electronic states, 4 runs (8 atoms): 44 to 61 s each on 8 vCPUs (AMD EPYC, Intel Xeon).", "ωB97M-V single point of a molecule in the DFT code, with a search for lower electronic states, 2 runs (8 atoms): 223 to 229 s each on 8 vCPUs (AMD EPYC).", "rev-vdW-DF2 single point, with a search for lower electronic states, 3 runs (132 atoms): 43 to 47 s each on 16 vCPUs (AMD EPYC).", "RPBE single point, with a search for lower electronic states, 3 runs (132 atoms): 34 to 40 s each on 16 vCPUs (AMD EPYC).", "HSE06-D3(BJ) single point, with a search for lower electronic states, 3 runs (132 atoms): 19 to 21 s each on one H200.", "ωB97M-V single point, with a search for lower electronic states, 3 runs (132 atoms): 42 to 47 s each on one H200.", "rev-vdW-DF2 single points on 4 structures in the DFT code, with a search for lower electronic states (140 atoms): 361 s on 16 vCPUs (Intel Xeon).", "RPBE single points on 4 structures in the DFT code, with a search for lower electronic states (140 atoms): 193 s on 16 vCPUs (AMD EPYC).", "HSE06-D3(BJ) single points on 4 structures in the DFT code, with a search for lower electronic states (140 atoms): 101 s on one H100.", "ωB97M-V single points on 4 structures in the DFT code, with a search for lower electronic states (140 atoms): 237 s on one H100.", "r²SCAN+rVV10 force constants by finite differences in the DFT code, 5 runs (132 to 140 atoms): 156 to 3,344 s each on 16 vCPUs (AMD EPYC, AMD EPYC 9755, Intel Xeon).", "r²SCAN+rVV10 force constants by finite differences in the DFT code, 2 runs (8 atoms): 338 to 445 s each on 8 vCPUs (AMD EPYC, Intel Xeon).", "search for bound states with the learned potential PET-MAD and D3(BJ) (140 atoms): 483 s on 16 vCPUs (AMD EPYC).", "search for low forms with the learned potential PET-MAD and D3(BJ) (132 atoms): 1,340 s on 16 vCPUs (Intel Xeon).", "r²SCAN+rVV10 relaxation of a molecule in the DFT code, with the learned potential OrbMol-v2 choosing the steps, 2 runs (8 atoms): 35 to 36 s each on 16 vCPUs (AMD EPYC).", "a run of the DFT code that needed more memory, 2 runs (8 atoms): 96 to 100 s each on 8 vCPUs (AMD EPYC).", "ωB97M-V single point of a molecule in the DFT code, with a search for lower electronic states, 2 runs (8 atoms): 15 to 22 s each on one H200."]}